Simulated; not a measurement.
{"material": "amorphous Al₅₇Bi₄₃ oxide", "family": "optical oxide films and glasses", "design": {"base": "Al", "second": "Bi", "second_percent": 43, "third": null, "third_percent": 0, "fourth": null, "fourth_percent": 0}, "nominal_atomic_percent": {"Al": 22.8, "Bi": 17.2, "O": 60.0}, "method": "The learned potential PET-MAD-S 1.6 cooled 6 melts of about 100 atoms (starting temperature 3400 to 4100 K) at 75 to 90 K/ps, with its pressure corrected to DFT's, to 45% of their starting temperature, and then to 300 K in a few ps. r²SCAN+rVV10 then relaxed each glass's atoms and volume at 0 K. Springs kept the hot anions from pairing. So fast a quench leaves more disorder than a real glass has, and the composition may really crystallise or unmix. VASP then calculated the cells in r²SCAN+rVV10 at one k-point, without spin. A learned potential proposes how the ions follow a strain or a field, and directions in which it slides are pinned. That can leave one cell's modulus a fifth too high. The moduli are Voigt's averages, an upper bound. Neighbours are counted within 1.32 times the cation's usual distance to its three nearest anions, and their means are over the cations. The mean bond length averages each kind of bond's median. The formation energy is from the elements' crystals and molecules, with no correction. The electrons' responses are plain r²SCAN's. The spectrum is of independent electrons on a finer mesh, with the empty bands raised by HSE06's shift. Tauc's line is fitted where α is 30,000 to 200,000 per cm, and no gap is given where it ends well below the cells' lowest transitions. The index is at 633 nm, from ε∞ in a finite field, with that spectrum's dispersion.", "check_against_measurements": {"summary": "Against measurements on dense films and bulk glasses of oxides and oxynitrides, this method's mean error, and its root-mean-square error in a change, were: density 1% low and 5% (45 cases); Young's modulus 18% low and 21% (29 cases); index 1% high and 3% (34 cases); dielectric constant κ 3% low and 37% (76 cases); Tauc gap 13% low and 23% (31 cases, and 1 with no value). Over amorphous materials of all sorts, they were 1% high and 2% for 50 bond lengths, and 1% high and 13% for 53 coordination numbers. No formation energy or thermal conductivity was compared.", "properties": {"density": {"bar": "met", "least_change_taken_as_resolved": "12%"}, "Young's modulus": {"bar": "missed, with an error in a change of 21% (23% among films), against a bar of 11% and 64% for predicting no change", "least_change_taken_as_resolved": "26%"}, "refractive index": {"bar": "missed, with an error in a change of 4.1% among films, against a bar of 3.5% and 19% for predicting no change", "least_change_taken_as_resolved": "7%"}, "dielectric constant κ": {"bar": "missed, with an error in a change of 37% (45% among films), against a bar of 15% and 90% for predicting no change", "least_change_taken_as_resolved": "57%"}, "Tauc gap": {"bar": "missed, with an error in a change of 23%, against a bar of 9% and 39% for predicting no change", "least_change_taken_as_resolved": "26%"}, "mean bond length": {"bar": "missed, with an error in a change of 2.7% among films, against a bar of 2% and 22% for predicting no change", "least_change_taken_as_resolved": "4%"}, "mean coordination number": {"bar": "missed, with an error in a change of 13% (15% among films), against a bar of 10% and 69% for predicting no change", "least_change_taken_as_resolved": "17%"}}}, "density_g_per_cm3": {"mean": 6.142, "standard_error": 0.062, "cells": 6}, "youngs_modulus_gpa": {"mean": 83.505, "standard_error": 4.721, "cells": 6}, "mean_coordination": {"mean": 4.729, "standard_error": 0.089, "cells": 6}, "mean_bond_length_angstrom": {"mean": 2.04, "standard_error": 0.005, "cells": 6}, "formation_energy_ev_per_atom": {"mean": -2.403, "standard_error": 0.011, "cells": 6}, "neighbours": {"Al": {"O": {"number": 4.255, "median_distance_angstrom": 1.774}}, "Bi": {"O": {"number": 5.359, "median_distance_angstrom": 2.32}}, "O": {"Al": {"number": 1.619, "median_distance_angstrom": 1.774}, "Bi": {"number": 1.533, "median_distance_angstrom": 2.32}}}, "notes_on_the_results": {"remarks": ["Cell 2 gave no response to a field. Its Born charges missed their sum rule by over 0.1 e an atom, as a stalled run's can, and it is left out.", "Cell 3 gave no response to a field. The electrons didn't reach self-consistency.", "Cell 4 gave no response to a field. Its Born charges missed their sum rule by over 0.1 e an atom, as a stalled run's can, and it is left out.", "HSE06's highest filled and lowest empty levels at Γ, which may be a defect's, lie 4.17, 3.87, 3.88, 3.78 eV apart in the cells. It puts the six levels on each side of the gap 0.78 eV further apart, on average, than r²SCAN does."]}, "run_times": ["melt and quench on the learned potential PET-MAD-S 1.6, 6 runs (100 atoms): 4,340 to 6,805 s each on 4 vCPUs (AMD EPYC, Intel Xeon).", "r²SCAN+rVV10 relaxation in VASP, 6 runs (100 atoms): 264 to 499 s each on 16 vCPUs (AMD EPYC, Intel Xeon).", "r²SCAN response to a field in VASP, 3 runs (100 atoms): 899 to 1,320 s each on 16 vCPUs (AMD EPYC, Intel Xeon).", "r²SCAN response to a field in VASP (again, by damped steps, as the Born charges had missed their sum rule), 2 runs (100 atoms): 1,389 to 1,968 s each on 16 vCPUs (AMD EPYC, Intel Xeon).", "r²SCAN+rVV10 force constants in VASP (100 atoms): 558 s on 16 vCPUs (AMD EPYC).", "r²SCAN+rVV10 elastic constants in VASP, 6 runs (100 atoms): 569 to 1,208 s each on 16 vCPUs (AMD EPYC, Intel Xeon).", "HSE06 levels in VASP, 4 runs (100 atoms): 149 to 296 s each on 16 vCPUs (AMD EPYC).", "r²SCAN optical spectrum in VASP, 4 runs (100 atoms): 370 to 636 s each on 16 vCPUs (AMD EPYC, Intel Xeon).", "r²SCAN response to a field in VASP (again, by damped steps, as the Born charges had missed their sum rule), with no result: 3,013 s on 16 vCPUs (AMD EPYC).", "r²SCAN response to a field in VASP, with no result: 3,065 s on 16 vCPUs (AMD EPYC)."]}